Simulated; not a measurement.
{"formula": "La4SiO8", "space_group": "Pnma", "property": "point defect", "of": {"defect": "La vacancy", "site": ["La", "4c", 0.2185, 0.25, 0.0275]}, "method": {"name": "r²SCAN supercell at one k-point, searched from several starting structures in PBEsol, corrected for its size, and set against HSE06's band edges", "program": "VASP 6.6.1, with our DFT code for the band edges and the permittivity, and pydefect 0.10.1 for the correction", "known_error": "This sort of defect wasn't checked systematically, but donors' levels deeper than 0.1 eV were 0.4 eV from measured ones on average, and anion vacancies' 0.6 eV, and localised holes were up to 0.8 eV too deep; formation energies were 0.5 eV off for Schottky and Frenkel pairs, nearly all in halides, and a like calculation of neutral oxygen vacancies was 0.8 eV off."}, "notes": ["At a charge of −1 or above, the vacancy's holes can bond the anions around it in many ways. So further starting structures brought those anions together, or moved one towards the empty site. The most promising new structures, if any, were also relaxed in r²SCAN, and count where it finds them clearly lower. A still lower one isn't ruled out. Much of the conduction-band bottom lies on La, whose 4f levels r²SCAN misplaces, so the defect's levels are less sure than usual.", "Each charge's spin was chosen at a k-point that splits degenerate levels, and in PBEsol unless another came close there, so a higher one may be the true one. Only the nearest neighbours are listed, so longer bonds may be left out. HSE06 often makes so wide a gap too narrow, by a few tenths of an eV or, in the widest, by over 2 eV, so levels may lie further from one edge or both than is given, and one just inside the true gap may be missed. The edges' error also passes into the formation energies of charged states, and of those with a shallow or localised carrier.", "The remaining notes are on the crystal's structure and ground state.", "The gap in r²SCAN is typically 20 to 30% too narrow, by our tests."], "caution": "Some of these results are doubtful; see the notes after them.", "structure": {"cell": {"a": 18.127, "b": 7.642, "c": 5.795}, "sites": [["La", "4c", 0.0095, 0.25, 0.0124], ["La", "4c", 0.2185, 0.25, 0.0275], ["La", "8d", 0.1053, 0.0085, 0.514], ["Si", "4c", 0.3082, 0.25, 0.4927], ["O", "4c", 0.1166, 0.25, 0.2592], ["O", "4c", 0.1246, 0.25, 0.7688], ["O", "4c", 0.3386, 0.25, 0.7605], ["O", "4c", 0.3764, 0.25, 0.3014], ["O", "8d", 0.0043, 0.5148, 0.26], ["O", "8d", 0.2409, 0.5747, 0.9328]], "relaxed_in": "r²SCAN", "starting_structure": "a guess, made by putting other elements into another crystal's structure, and relaxing or resizing it with learned potentials"}, "values": {"host_band_gap_eV": 5.7, "stable_charges": null, "transition_levels": [{"charges": "+1/0", "above_valence_band_eV": 1.02, "below_conduction_band_eV": 4.68}, {"charges": "0/-1", "above_valence_band_eV": null, "below_conduction_band_eV": null}, {"charges": "-1/-2", "above_valence_band_eV": null, "below_conduction_band_eV": null}, {"charges": "-2/-3", "above_valence_band_eV": 1.56, "below_conduction_band_eV": 4.14, "kind": "hole localised at the defect"}], "formation_energy_with_fermi_level_at_valence_band_top_eV": {"+1": 3.55, "0": 4.57, "-1": null, "-2": 7.49, "-3": 9.05}, "formation_energy_with_fermi_level_in_mid_gap_eV": 0.5, "growth_for_these_energies": {"favours_the_defect": "most", "chemical_potentials_from_elements_at_0_K_eV": {"La": -7.57}, "in_equilibrium_with": ["O₂ gas at 1000 K and 1 bar", "solid La₂SiO₅ from the Materials Project"]}, "opposite_growth": {"chemical_potentials_from_elements_at_0_K_eV": {"La": -1.58}, "in_equilibrium_with": ["solid La₂O₃ from the Materials Project", "solid La₆Si₁₁ (structure by analogy)"], "adds_to_formation_energy_eV": 5.98}, "unpaired_electrons": {"+1": 2, "0": 1, "-1": 0, "-2": 1, "-3": 0}}, "ground_state": {"method": "r²SCAN", "program": "our DFT code", "energy_above_hull_meV_per_atom": 0, "magnetic_order": "none"}, "notes_on_the_results": {"notes": ["Charges from +1 to −3 were calculated, in a supercell of 104 atoms whose images lie 9.6 Å apart. There, at one mean-value k-point, away from Γ, VASP relaxed 42 defect structures with PBEsol, and then, with r²SCAN, the best at each charge that the defect held. A relaxation stops, often at its first step in the second functional, once it is predicted to gain under 4 meV more in the first or 8 meV in the second, and that gain is counted. One that runs out of steps may have up to 50 meV left. The size correction (after Kumagai and Oba) uses a static permittivity of 15.2 to 19.7 by axis. Of three sites it is on the one that is lowest at a charge of −3, by 0.69 and 1.47 eV in PBEsol. Its other charges were started only there, and on another site its levels may differ.", "Aligned by the mean electrostatic potential, HSE06's valence-band top lies 0.66 eV below r²SCAN's, and its conduction-band bottom 0.48 eV above r²SCAN's, whose gap is 4.56 eV with the supercell's settings. Unless it is said below, a deep level stays put while those edges move, so its depth changes by that edge's shift.", "At the level (−2/−3) the hole is localised on a single O (one with 3 La neighbours). Its energy is taken from the orbital that it empties, in the distorted cell with that orbital filled, since r²SCAN would spread it out, and moves with the valence-band top from r²SCAN to HSE06.", "At a charge of −3, its 5 nearest O (at first 2.27 to 2.67 Å away) move about 0.25 Å outwards. At a charge of 0, with one unpaired electron and 93% of the atoms' spin on two O, one O atom nearby moves 1.1 Å towards the site, and then has 1 O at 1.34 Å. At a charge of +1, with two unpaired electrons and 88% of the atoms' spin on two O, one O atom nearby moves 1.0 Å towards the site, and then has 1 O at 1.24 Å, while one other O atom moves 0.9 Å towards the site. At a charge of −2 the defect has the localised hole. 77% of its orbital is on one O. The O's 3 bonds to La, of 2.22 to 2.33 Å, lengthen by between 0.12 and 0.19 Å. The O moves 0.18 Å relative to those neighbours.", "The following capture's numbers are only for information, and aren't settled, since the energy of one of its two charges isn't. At a charge of 0 the defect can capture an electron from the conduction-band bottom, which frees 3.99 eV. The atoms then move, by 4.4 amu^½ Å in mass-weighted distance, and give 1.53 eV to phonons, so the emission peaks at 2.45 eV. Of that relaxation, 0.29 eV is the correction for the cell's size, mostly for the ions' polarisation beyond it. The motion and its forces are only those within the cell. By the forces that set off that motion, the phonons' mean energy is 82 meV, and so the Huang–Rhys factor is 19. That makes the band 0.84 eV wide at half its height in the cold, and 0.87 eV at 300 K. The two states' parabolas cross 0.98 eV up, which is the classical barrier to capture without light. Any error in HSE06's gap passes into these energies. This capture is at the level (0/−1), 1.71 eV above the valence-band top and 3.99 eV below the conduction-band bottom. That isn't among the levels above, since the state at a charge of −1 misses being stable by 0.25 eV where it comes nearest. In that state, its 5 nearest O (at first 2.27 to 2.67 Å away) move by up to 0.3 Å outwards and 0.5 Å inwards, and two O have formed a bond of 1.51 Å.", "The closed shell at a charge of −1 came out unstable beside a stable open one, from whose structure it wasn't started. So a lower form or spin of it may have been missed, and its energy and levels aren't settled. By this method a hole also traps itself in the perfect crystal, by 0.85 eV, so no more than the rest of its depth binds it to the defect.", "These numbers aren't settled, and are only for information. The charges that came out stable are +1, 0, −2 and −3. With the Fermi level at the valence-band top, the formation energy came out at 6.28 eV at a charge of −1. Counted from the valence-band top, the runs put the level (0/−2) at 1.46 eV.", "O₂ is taken as no richer than at 1000 K and 1 bar, and all else is at 0 K. With the Fermi level less than 2.68 eV below the conduction-band bottom its energy is below zero, so it would form until it had pushed the Fermi level back."]}, "run_times": {"this_property": ["Our DFT code, r²SCAN single point (52 atoms, 12 k-points): 14 s on 4 vCPUs (AMD EPYC).", "Our DFT code, HSE06 single point with band energies (52 atoms, 8 k-points, bands at 2 k-points): 5.4 min on 32 vCPUs (AMD EPYC).", "Our DFT code, r²SCAN single point with band energies (52 atoms, 30 k-points, bands at 4 k-points): 11 s on 16 vCPUs (AMD EPYC).", "Our DFT code, r²SCAN DFPT Γ-point phonons, permittivity and Born charges with their ground state (52 atoms, 12 k-points, further k-points of its own for the field's response): 3.9 min on 16 vCPUs (Intel Xeon).", "pydefect, finite-size charge corrections, 51 runs: 2 to 5 s each on 4 vCPUs, summing to 2.4 min.", "Its runs, timed or not, include those on the perfect crystal, and any on an element, but not those behind its hull of competing phases."]}}